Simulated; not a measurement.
{"formula": "Gd3NiAlS7", "space_group": "P6_3", "property": "electronic permittivity and Born charges", "method": {"name": "HSE06 perturbation theory, with the ions held, on the structure from r²SCAN, in its magnetic order and averaged over that order's domains", "program": "dft", "known_error": "In our tests of HSE06 on 15 magnetic insulators, beside four in which it gave no value or didn't finish, the electronic permittivity was typically 6% from the measured one, and no crystal's mean error was much over 10%, except in two compounds of Eu, whose values were 20 and 51% too high."}, "notes": ["The indices and the reflectance, at normal incidence, hold well below the gap and above the vibrations, and the polarisability is by Clausius and Mossotti's relation. A single permittivity is a mean over directions, and the single index and the reflectance follow from the mean electronic permittivity. The principal indices are listed lowest first, and the birefringence is their spread.", "Tensors have x along a and y in the plane of a and b, and a Born tensor is that of the atom at its site's listed position, with a row for each direction of the field. An element's sites are numbered in the structure's order.", "The structure's stability wasn't tested in HSE06.", "The remaining notes are on the crystal's structure and ground state.", "r²SCAN can choose the wrong magnetic order, or give one to a crystal that really has none."], "caution": "Some of these results are doubtful; see the notes after them.", "structure": {"cell": {"a": 9.657, "c": 6.162}, "sites": [["Gd", "6c", 0.1553, 0.3765, 0], ["Ni", "2a", 0, 0, 0.3317], ["Al", "2b", "1/3", "2/3", 0.4248], ["S", "2b", "1/3", "2/3", 0.7862], ["S", "6c", 0.0912, 0.5686, 0.274], ["S", "6c", 0.0988, 0.2296, 0.5916]], "relaxed_in": "r²SCAN", "starting_structure": "a calculated one from the Open Quantum Materials Database"}, "values": {"electronic_permittivity": 6.43, "refractive_index": 2.54, "principal_refractive_indices": [2.528, 2.528, 2.553], "birefringence": 0.025, "reflectance_below_the_gap": 0.189, "electronic_polarisability_Å3_per_formula_unit": 38.3, "electronic_permittivity_tensor": [[6.39, 0, 0], [0, 6.39, 0], [0, 0, 6.52]], "born_charges_e": [{"site": "Gd", "mean": 4.05, "tensor": [[3.49, -0.17, 0.18], [-0.08, 4.96, 0.51], [0.2, 0.02, 3.71]]}, {"site": "Ni", "mean": 1.57, "tensor": [[1.17, -0.01, 0], [0.01, 1.17, 0], [0, 0, 2.36]]}, {"site": "Al", "mean": 2.6, "tensor": [[2.39, 0.04, 0], [-0.04, 2.39, 0], [0, 0, 3.01]]}, {"site": "S1", "mean": -2.36, "tensor": [[-2.21, -0.01, 0], [0.01, -2.21, 0], [0, 0, -2.64]]}, {"site": "S2", "mean": -2.32, "tensor": [[-2.51, 0.25, 0.23], [0.27, -2.41, -0.11], [0.36, -0.09, -2.03]]}, {"site": "S3", "mean": -2.34, "tensor": [[-2.45, -0.04, 0.12], [-0.13, -1.98, -0.5], [0.05, -0.27, -2.59]]}]}, "ground_state": {"method": "r²SCAN", "program": "dft", "energy_above_hull_meV_per_atom": 0, "magnetic_order": "antiferromagnetic"}, "notes_on_the_results": {"notes": ["Those differ slightly, which adds to the error of any difference between the runs, and can by itself fail a check.", "The field's k-mesh was a little too coarse. So HSE06's response is corrected by half of the change that PBEsol+U shows from that mesh to a converged one, since HSE06's electronic permittivity changed by about that share in our tests. Uncorrected, the mean electronic permittivity is 6.32.", "The remaining notes are on the crystal's structure and ground state.", "Without a U, the gap in r²SCAN of a compound with moments on an open d shell can be several times too narrow."]}, "run_times": {"this_property": ["HSE06 single point (48 atoms, 6 k-points, spin-polarised): 2.1 min on 16 vCPUs (AMD EPYC).", "HSE06 DFPT permittivity and Born charges with their ground state (48 atoms, 6 k-points, spin-polarised): 3.0 h on 32 vCPUs (AMD EPYC).", "PBEsol+U single point, 2 runs (48 atoms, spin-polarised): 21 s (12 k-points) and 41 s (40 k-points) on 16 vCPUs (AMD EPYC).", "PBEsol+U single point with band energies, 2 runs (48 atoms, 40 k-points, spin-polarised): 1.9 min (bands at 20 k-points) and 2.8 min (bands at 46 k-points) on 16 vCPUs.", "PBEsol+U DFPT permittivity and Born charges with their ground state (48 atoms, 6 k-points, spin-polarised): 20 min on 16 vCPUs (AMD EPYC).", "PBEsol+U DFPT permittivity and Born charges with their ground state (48 atoms, 30 k-points, further k-points of its own for the field's response, spin-polarised): 4.8 min on 16 vCPUs (AMD EPYC).", "Together these used 105 vCPU-hours."]}}